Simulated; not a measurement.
{"formula": "Sc2V4O9", "space_group": "P2/c", "property": "phonon spectrum", "method": {"name": "harmonic phonons by finite displacements in r²SCAN+U", "program": "The DFT code for the forces and phonopy 4.13 for the interpolation, with our own scripts for the force constants and sums", "known_error": "In our tests of r²SCAN on magnetic insulators, mostly with a U, the highest optical frequency at Γ, without any longitudinal shift, was typically 1% from the measured one and at worst 35% (17 crystals), and the entropy, which lacks the spins' part, up to 22% too low (4)."}, "notes": ["The force constants are from frozen waves at 8 distinct wavevectors, on a superlattice that is at least 10 Å across.", "The LO–TO splitting is from Born charges and ε∞ found by perturbation theory with PBEsol+U, on the crystal as relaxed in PBEsol+U, with a U of 2.4 eV on V, so the longitudinal modes and the highest frequency are less sure than the rest.", "The sums over the modes are given whether or not the crystal survives to each temperature, and leave out anharmonicity, thermal expansion and the spins' part.", "An instability between the calculated wavevectors could be missed, as could a weak one to a uniform strain.", "The Debye temperature is that of a Debye spectrum with the same mean frequency, and can lie far from the usual one, which rests on the sound waves.", "The dispersion's lines are in the reciprocal axes of the conventional cell, and run from Γ up to the wave that doubles the primitive cell. A point with * is interpolated, which is least sure for the lowest branches, and can make a real mode imaginary. At ζ = 0 the longitudinal modes have their shift for that direction. Only the lowest and the highest modes are listed, and … stands for the rest.", "Wavevectors q are in the reciprocal axes of the conventional cell.", "The remaining notes are on the crystal's structure and ground state.", "In our tests on oxides, the gap in r²SCAN with a U missed measured ones by 0.5 eV on average, and was about as often too wide as too narrow.", "r²SCAN+U can choose the wrong magnetic order, or give one to a crystal that really has none.", "With a U, an order of the d orbitals can distort a crystal far more than it really does."], "caution": "Some of these results are doubtful; see the notes after them.", "values": {"has_imaginary_modes": false, "highest_frequency_cm-1": 698, "optical_frequencies_at_gamma_cm-1": [79, 103, 111, 113, 141, 143, 143, 147, 153, 155, 156, 157, 157, 167, 168, 169, 171, 181, 188, 193, 195, 196, 197, 200, 202, 204, 208, 210, 212, 214, 225, 230, 239, 250, 252, 254, 260, 263, 264, 264, 265, 269, 277, 278, 280, 280, 287, 288, 288, 291, 291, 295, 295, 298, 300, 301, 301, 304, 307, 310, 310, 311, 314, 318, 318, 322, 323, 325, 326, 330, 331, 333, 335, 336, 340, 342, 344, 345, 346, 348, 349, 354, 355, 358, 360, 360, 360, 366, 369, 369, 372, 372, 373, 380, 380, 383, 385, 386, 387, 389, 390, 393, 394, 404, 405, 407, 410, 411, 413, 416, 422, 424, 424, 431, 436, 436, 438, 444, 446, 452, 453, 454, 457, 460, 462, 465, 468, 474, 475, 476, 478, 480, 490, 492, 494, 496, 498, 498, 507, 509, 510, 511, 515, 521, 525, 526, 533, 535, 536, 550, 551, 553, 556, 557, 560, 563, 565, 567, 578, 586, 589, 597, 600, 606, 623, 624, 633, 652, 652, 653, 658, 660, 668, 671, 676, 682, 690], "frequencies_at_zone_boundary_cm-1": {"q = (0, 0, 1/2)": [44, 44, 54, 54, 96, 96, 138, 138, 145, 145, 146, 146, 153, 153, 158, 158, 160, 160, 166, 166, 176, 176, 186, 186, 196, 196, 205, 205, 211, 211, 219, 219, 232, 232, 238, 238, 253, 253, 254, 254, 257, 257, 269, 269, 273, 273, 278, 278, 283, 283, 284, 284, 291, 291, 292, 292, 298, 298, 300, 300, 308, 308, 311, 311, 316, 316, 318, 318, 323, 323, 329, 329, 333, 333, 336, 336, 339, 339, 344, 344, 346, 346, 353, 353, 356, 356, 362, 362, 364, 364, 368, 368, 370, 370, 375, 375, 379, 379, 381, 381, 382, 382, 388, 388, 400, 400, 406, 406, 408, 408, 414, 414, 417, 417, 424, 424, 434, 434, 443, 443, 445, 445, 452, 452, 457, 457, 465, 465, 465, 465, 473, 473, 479, 479, 492, 492, 494, 494, 500, 500, 510, 510, 510, 510, 513, 513, 523, 523, 532, 532, 549, 549, 551, 551, 557, 557, 560, 560, 566, 566, 579, 579, 593, 593, 603, 603, 623, 623, 640, 640, 655, 655, 662, 662, 667, 667, 676, 676, 686, 686], "q = (1/2, 0, 1/2)": [77, 77, 83, 83, 107, 107, 122, 122, 127, 127, 135, 135, 155, 155, 173, 173, 180, 180, 183, 183, 190, 190, 193, 193, 196, 196, 203, 203, 208, 208, 216, 216, 226, 226, 230, 230, 235, 235, 241, 241, 257, 257, 260, 260, 272, 272, 273, 273, 282, 282, 284, 284, 287, 287, 293, 293, 300, 300, 302, 302, 307, 307, 309, 309, 311, 311, 313, 313, 320, 320, 323, 323, 326, 326, 331, 331, 337, 337, 338, 338, 347, 347, 356, 356, 359, 359, 364, 364, 367, 367, 372, 372, 374, 374, 380, 380, 381, 381, 389, 389, 390, 390, 396, 396, 400, 400, 406, 406, 412, 412, 416, 416, 422, 422, 433, 433, 436, 436, 443, 443, 447, 447, 453, 453, 457, 457, 460, 460, 465, 465, 472, 472, 481, 481, 484, 484, 491, 491, 496, 496, 512, 512, 514, 514, 519, 519, 524, 524, 532, 532, 538, 538, 548, 548, 557, 557, 565, 565, 571, 571, 578, 578, 581, 581, 613, 613, 618, 618, 640, 640, 651, 651, 659, 659, 668, 668, 680, 680, 696, 696], "q = (1/2, 0, 0)": [81, 90, 92, 93, 94, 94, 96, 96, 147, 149, 152, 157, 158, 162, 168, 168, 171, 173, 174, 178, 184, 184, 187, 189, 195, 203, 204, 204, 207, 213, 214, 218, 220, 225, 228, 232, 236, 236, 243, 243, 256, 261, 263, 264, 268, 270, 271, 278, 278, 279, 281, 284, 286, 286, 296, 297, 297, 302, 304, 304, 305, 306, 307, 311, 312, 316, 317, 318, 319, 321, 321, 321, 326, 330, 331, 331, 336, 339, 340, 342, 344, 346, 350, 352, 354, 354, 361, 365, 367, 367, 368, 368, 375, 376, 379, 380, 381, 388, 390, 391, 391, 392, 396, 397, 401, 402, 406, 408, 409, 412, 413, 415, 422, 424, 427, 436, 437, 439, 444, 445, 446, 447, 449, 451, 455, 456, 462, 464, 464, 467, 472, 472, 479, 482, 482, 485, 489, 497, 497, 498, 508, 512, 512, 515, 517, 518, 524, 527, 529, 534, 536, 540, 545, 553, 556, 557, 567, 567, 569, 569, 577, 577, 579, 583, 613, 615, 616, 617, 637, 642, 650, 652, 658, 659, 669, 671, 681, 682, 686, 696], "q = (1/2, 1/2, 0)": [103, 134, 137, 139, 143, 144, 146, 146, 151, 153, 153, 156, 157, 159, 163, 165, 166, 169, 172, 173, 178, 180, 181, 181, 193, 198, 198, 200, 209, 210, 211, 213, 220, 221, 224, 227, 231, 234, 250, 252, 253, 256, 258, 258, 259, 265, 270, 272, 275, 275, 283, 285, 287, 287, 289, 290, 294, 294, 296, 297, 299, 300, 304, 304, 309, 309, 310, 312, 316, 316, 318, 319, 326, 327, 327, 331, 333, 335, 336, 337, 340, 340, 347, 348, 350, 352, 352, 355, 357, 362, 368, 372, 372, 375, 377, 380, 385, 390, 394, 395, 399, 400, 402, 404, 409, 409, 410, 411, 412, 414, 415, 416, 418, 421, 429, 429, 432, 434, 435, 442, 445, 445, 453, 458, 459, 462, 462, 470, 476, 476, 478, 479, 481, 482, 483, 483, 489, 491, 492, 493, 496, 497, 499, 501, 505, 508, 510, 514, 527, 534, 535, 536, 541, 541, 548, 554, 576, 579, 586, 588, 590, 599, 606, 608, 610, 620, 626, 635, 636, 636, 636, 640, 648, 651, 659, 666, 678, 678, 679, 680], "q = (0, 1/2, 0)": [106, 107, 126, 132, 139, 143, 145, 145, 148, 149, 150, 151, 164, 165, 166, 173, 174, 176, 177, 179, 183, 188, 188, 192, 193, 193, 193, 194, 202, 203, 204, 215, 216, 221, 228, 237, 239, 239, 242, 244, 248, 249, 249, 251, 252, 253, 254, 257, 260, 260, 285, 286, 291, 291, 293, 294, 296, 297, 297, 300, 301, 302, 309, 310, 311, 313, 313, 314, 318, 322, 324, 327, 328, 332, 333, 335, 336, 340, 342, 344, 347, 350, 351, 352, 354, 355, 362, 363, 368, 370, 372, 372, 372, 375, 376, 380, 380, 382, 383, 387, 394, 395, 397, 399, 399, 404, 406, 409, 413, 413, 418, 418, 420, 427, 432, 434, 434, 437, 438, 440, 444, 444, 449, 452, 454, 455, 455, 462, 464, 464, 471, 478, 479, 482, 482, 489, 495, 495, 496, 497, 497, 503, 503, 504, 508, 513, 514, 514, 521, 525, 526, 531, 535, 541, 545, 545, 581, 584, 590, 592, 596, 598, 600, 607, 614, 622, 629, 631, 632, 640, 642, 642, 654, 660, 662, 665, 667, 670, 672, 687], "q = (0, 1/2, 1/2)": [109, 109, 130, 130, 134, 134, 139, 139, 151, 151, 158, 158, 166, 166, 169, 169, 174, 174, 180, 180, 183, 183, 191, 191, 192, 192, 195, 195, 203, 203, 210, 210, 219, 219, 226, 226, 232, 232, 238, 238, 246, 246, 254, 254, 260, 260, 266, 266, 271, 271, 279, 279, 284, 284, 293, 293, 295, 295, 300, 300, 302, 302, 308, 308, 311, 311, 312, 312, 321, 321, 325, 325, 331, 331, 336, 336, 339, 339, 345, 345, 346, 346, 350, 350, 357, 357, 363, 363, 364, 364, 373, 373, 374, 374, 377, 377, 379, 379, 392, 392, 394, 394, 395, 395, 403, 403, 407, 407, 412, 412, 419, 419, 425, 425, 432, 432, 436, 436, 437, 437, 443, 443, 450, 450, 453, 453, 460, 460, 465, 465, 474, 474, 481, 481, 485, 485, 496, 496, 498, 498, 500, 500, 503, 503, 512, 512, 513, 513, 523, 523, 527, 527, 538, 538, 545, 545, 583, 583, 589, 589, 599, 599, 604, 604, 615, 615, 629, 629, 634, 634, 649, 649, 654, 654, 663, 663, 670, 670, 679, 679], "q = (1/2, 1/2, 1/2)": [118, 118, 138, 138, 143, 143, 148, 148, 152, 152, 155, 155, 157, 157, 164, 164, 165, 165, 171, 171, 177, 177, 188, 188, 198, 198, 201, 201, 210, 210, 212, 212, 215, 215, 227, 227, 234, 234, 236, 236, 249, 249, 268, 268, 268, 268, 276, 276, 283, 283, 285, 285, 288, 288, 292, 292, 293, 293, 295, 295, 298, 298, 300, 300, 307, 307, 311, 311, 311, 311, 316, 316, 323, 323, 325, 325, 332, 332, 338, 338, 343, 343, 345, 345, 353, 353, 358, 358, 365, 365, 370, 370, 377, 377, 382, 382, 385, 385, 390, 390, 395, 395, 399, 399, 408, 408, 410, 410, 414, 414, 418, 418, 420, 420, 431, 431, 434, 434, 438, 438, 446, 446, 453, 453, 460, 460, 469, 469, 477, 477, 478, 478, 481, 481, 484, 484, 489, 489, 494, 494, 497, 497, 499, 499, 503, 503, 514, 514, 533, 533, 535, 535, 540, 540, 551, 551, 579, 579, 582, 582, 601, 601, 605, 605, 613, 613, 630, 630, 636, 636, 640, 640, 649, 649, 660, 660, 675, 675, 684, 684]}, "dispersion_cm-1": {"(ζ, 0, 0)": {"ζ = 0": [0, 0, 0, 80, 103, 111, 113, 141, 143, 143, 147, 153, 155, 156, 157, 158, 167, "…", 671, 675, 682, 683, 690], "ζ = 1/4*": [43, 45, 79, 88, 92, 117, 118, 122, 128, 135, 138, 148, 152, 154, 163, "…", 672, 679, 679, 690, 691], "ζ = 1/2": [81, 90, 92, 93, 94, 94, 96, 96, 147, 149, 152, 157, 158, 162, 168, 168, "…", 671, 681, 682, 686, 696]}, "(0, ζ, 0)": {"ζ = 0": [0, 0, 0, 79, 103, 111, 113, 141, 143, 143, 147, 154, 155, 156, 157, 157, 167, "…", 668, 675, 678, 682, 690], "ζ = 1/4*": [58, 66, 114, 116, 124, 127, 134, 137, 144, 148, 153, 154, 157, 159, 160, "…", 664, 673, 674, 681, 682], "ζ = 1/2": [106, 107, 126, 132, 139, 143, 145, 145, 148, 149, 150, 151, 164, 165, 166, "…", 665, 667, 670, 672, 687]}, "(0, 0, ζ)": {"ζ = 0": [0, 0, 0, 79, 103, 111, 113, 141, 143, 143, 147, 153, 155, 156, 157, 158, 167, "…", 668, 671, 675, 682, 690], "ζ = 1/4*": [22, 27, 49, 66, 81, 125, 131, 137, 142, 143, 143, 147, 152, 155, 155, "…", 668, 670, 677, 683, 689], "ζ = 1/2": [44, 44, 54, 54, 95, 95, 138, 138, 145, 145, 146, 146, 153, 153, 158, 158, 160, 160, 166, 166, 176, 176, 186, 186, 196, 196, 205, 205, 211, 211, "…", 655, 655, 662, 662, 667, 667, 676, 676, 686, 686]}}, "density_of_states": {"bin_width_cm-1": 40, "percent_of_modes": [0, 1, 2, 5, 8, 6, 7, 11, 10, 10, 8, 8, 8, 5, 4, 3, 5, 1]}, "mean_frequency_cm-1": 376, "mean_frequency_by_element_cm-1": {"Sc": 282, "V": 284, "O": 437}, "debye_temperature_of_the_mean_frequency_K": 721, "widest_gap_cm-1": 0, "zero_point_energy_meV_per_atom": 69.9, "vibrational_free_energy_meV_per_atom": {"50 K": 70, "100 K": 69, "200 K": 63, "298 K": 50, "600 K": -25, "1000 K": -180}, "vibrational_entropy_J_per_K_mol_atoms": {"50 K": 0.4, "100 K": 2.5, "200 K": 9.3, "298 K": 15.9, "600 K": 30.9, "1000 K": 43.0}, "isochoric_heat_capacity_J_per_K_mol_atoms": {"50 K": 1.2, "100 K": 5.7, "200 K": 14.3, "298 K": 18.8, "600 K": 23.1, "1000 K": 24.3}, "isochoric_specific_heat_at_298_K_J_per_g_K": 0.645, "mean_on_site_force_constant_N_per_m": {"Sc": 250, "V": 284, "O": 198}, "rms_displacement_along_one_axis_at_298_K_Å": {"Sc": 0.064, "V": 0.06, "O": 0.071}, "rms_displacement_along_one_axis_at_0_K_Å": {"Sc": 0.04, "V": 0.038, "O": 0.053}, "rms_displacement_by_axis_at_298_K_Å": {"Sc": {"a": 0.063, "b": 0.065, "c": 0.065}, "V": {"a": 0.06, "b": 0.059, "c": 0.061}, "O": {"a": 0.07, "b": 0.07, "c": 0.073}}}, "structure": {"cell": {"a": 8.897, "b": 5.155, "c": 16.529, "beta": 122.29}, "sites": [["Sc", "4g", 0.1063, 0.2486, 0.3553], ["Sc", "4g", 0.3924, 0.2433, 0.6449], ["V", "4g", 0.0667, 0.2545, 0.9857], ["V", "4g", 0.2337, 0.2461, 0.8147], ["V", "4g", 0.2696, 0.2568, 0.1856], ["V", "4g", 0.4326, 0.2577, 0.0156], ["O", "2e", 0, 0.9419, 0.25], ["O", "2f", 0.5, 0.435, 0.25], ["O", "4g", 0.022, 0.1009, 0.0824], ["O", "4g", 0.154, 0.407, 0.2496], ["O", "4g", 0.1589, 0.4402, 0.5832], ["O", "4g", 0.1862, 0.3856, 0.9193], ["O", "4g", 0.3137, 0.1106, 0.0835], ["O", "4g", 0.3431, 0.0496, 0.4197], ["O", "4g", 0.3452, 0.0936, 0.7521], ["O", "4g", 0.4835, 0.4138, 0.9164]], "relaxed_in": "r²SCAN+U (U = 1 eV on V)", "starting_structure": "a calculated one from the Alexandria database"}, "ground_state": {"method": "r²SCAN+U", "program": "dft", "energy_above_hull_meV_per_atom": 36, "magnetic_order": "antiferromagnetic"}, "notes_on_the_results": {"notes": ["The optical frequencies at Γ are without the shift of the longitudinal modes, which takes none above the highest.", "The zone's boundary is listed only where a wave doubles the cell. The softest mode there has 47% of its kinetic energy on V, 32% on O and 21% on Sc, and moves the atoms mostly along b.", "The spectrum has no gap wider than 6 cm⁻¹.", "The forces are those of its calculated antiferromagnetic order at 0 K.", "Its d or f orbitals are ordered, and how its modes split depends on which of their states the search found.", "The remaining notes are on the crystal's structure and ground state.", "The crystal's relaxation began in space group P-3c1 with 30 atoms in the primitive cell, and didn't keep that symmetry.", "Against the structure on which the magnetic orders were first compared, the lowest one's relaxation shifts atoms by up to 0.07 Å."]}, "run_times": {"this_property": ["r²SCAN+U single point, 141 runs (120 atoms, 24 k-points, spin-polarised): 3.0 to 13 min each on 16 vCPUs, summing to 17 h.", "r²SCAN+U single point, 272 runs (240 atoms, 12 k-points, spin-polarised): 6.2 to 15 min each on 32 vCPUs, summing to 39 h.", "PBEsol+U single point, 3 runs (120 atoms, spin-polarised): from 51 s (8 k-points) to 93 s (36 k-points) on 16 vCPUs (AMD EPYC), summing to 3.5 min.", "PBEsol+U search for the lowest filling of the orbitals (120 atoms, 4 k-points, spin-polarised, light settings): 15 min on 16 vCPUs (AMD EPYC).", "PBEsol+U relaxation (120 atoms, 8 k-points, spin-polarised, 8 steps): 3.7 min on 16 vCPUs (AMD EPYC).", "PBEsol+U single point with band energies, 2 runs (120 atoms, 36 k-points, spin-polarised): 2.5 min (bands at 17 k-points) and 5.3 min (bands at 57 k-points) on 16 vCPUs (AMD EPYC).", "PBEsol+U DFPT permittivity and Born charges with their ground state (120 atoms, 24 k-points, further k-points of its own for the field's response, spin-polarised): 60 min on 16 vCPUs (AMD EPYC).", "phonopy, phonon spectrum and thermal properties from given force constants (60 atoms): 21 s on 4 vCPUs (AMD EPYC).", "phonopy, phonon density of states from given force constants (60 atoms): 8 s on 4 vCPUs (AMD EPYC).", "phonopy, phonon dispersion from given force constants (60 atoms): 2 s on 4 vCPUs (AMD EPYC).", "Together these used 1561 vCPU-hours."]}}